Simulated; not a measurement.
{"formula": "UHf2S6", "space_group": "C2/m", "property": "magnetic ground state among collinear orders", "method": {"name": "r²SCAN+rVV10", "program": "dft", "known_error": "On compounds of Ce, Yb and the actinides in our tests, it told rightly whether a magnet has a net moment or is an antiferromagnet in 29 of 41, and gave moments to 30 of 43 that have no magnetic order. Its competing phases and elements may have used any of our builds. Put on one zero, their energies agreed within 0.13 meV per atom in nine of ten, but about one magnetic run in fifty ended in another state."}, "notes": ["The moments are spins alone, and a site's is that within a sphere whose radius is about 0.4 of its atom's shortest bond.", "A label such as S1 counts that element's sites, in the structure's order.", "The values with spin–orbit coupling rest on a further run, with no atom moved and the spins started along c. All the others leave it out. A small change in an actinide's spin doesn't show that the coupling matters little.", "The polarisation is averaged over about 0.1 eV.", "A partly filled 5f shell has several states in r²SCAN, and a calculation can end in one that is up to 0.1 eV per atom above the lowest, with another gap and another ranking of the magnetic orders.", "The moments on uranium are the spins alone, without the orbital moment, which opposes the spin and is usually as large or larger. The real moments on uranium, and their order, may be quite different, or they may vanish.", "r²SCAN+rVV10 can give a metal moments that are too large, or that the real one lacks, and can choose the wrong order."], "caution": "Some of these results are doubtful; see the notes after them.", "values": {"magnetic_order": "ferromagnetic", "kind_of_order_is_decided_in_this_method": false, "net_moment_μB_per_formula_unit": 2.0, "magnetisation_T": 0.11, "site_moments_μB": {"U": 1.84, "S1": -0.03, "S3": -0.06}, "spin_polarisation_at_fermi_level_percent": 100, "whole_band_gap_of_the_insulating_spin_eV": 1.73, "with_spin_orbit": {"sizes_of_spin_moments_μB": {"U": 1.7}, "net_spin_moment_μB_per_formula_unit": 1.88}, "without_it_on_the_same_k_points": {"sizes_of_spin_moments_μB": {"U": 1.84}, "net_spin_moment_μB_per_formula_unit": 2.0}, "list_of_orders": [{"order": "parallel spins", "energy_meV_per_magnetic_atom": 0}, {"order": "spins opposed in none of the U–U pairs at 3.76 Å, all at 7.37 Å and all at 8.24 Å", "energy_meV_per_magnetic_atom": 0.9}, {"order": "spins opposed in none of the U–U pairs at 3.76 Å, none at 7.37 Å and all at 8.24 Å", "energy_meV_per_magnetic_atom": 9.9}, {"order": "spins opposed in none of the U–U pairs at 3.76 Å, all at 7.37 Å and none at 8.24 Å", "energy_meV_per_magnetic_atom": 10.1}, {"order": "spins opposed in all of the U–U pairs at 3.76 Å, all at 7.37 Å and half at 8.24 Å", "energy_meV_per_magnetic_atom": 25}]}, "structure": {"cell": {"a": 16.04, "b": 3.757, "c": 7.372, "beta": 100.94}, "sites": [["U", "2a", 0, 0, 0], ["Hf", "4i", 0.3294, 0, 0.6578], ["S", "4i", 0.1707, 0, 0.1058], ["S", "4i", 0.1691, 0, 0.5792], ["S", "4i", 0.4905, 0, 0.7393]], "relaxed_in": "r²SCAN+rVV10", "starting_structure": "a calculated one from the Alexandria database"}, "ground_state": {"method": "r²SCAN+rVV10", "program": "dft", "energy_above_hull_meV_per_atom": 66}, "notes_on_the_results": {"notes": ["By their coarse meshes of k-points, the list's energies can be several meV off.", "The magnetic order is undecided, since the lowest states are too close to rank with confidence. One of them has opposed spins and no net moment, and the values are for another.", "This is the lowest state found from 12 collinear starts. The list's distances and energies, per U, are from rougher runs with fewer k-points, on the structure relaxed from parallel spins. With the two compared states relaxed and with the full k-points, the best other state lies 0.6 meV per U higher. The list leaves out further states, from +26 up.", "It is a half-metal, with its gap in the minority spin. r²SCAN puts the filled 5f levels of uranium too high and the empty ones too low, which can close a gap, and then makes its magnetic order and spin polarisation unreliable."]}}